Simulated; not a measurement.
{"formula": "Sn2P2Se6", "space_group": "P2_1/c", "property": "an insulator's gap by self-consistent GW, the same whatever the starting functional", "method": {"name": "QSGW, starting from the crystal as relaxed in r²SCAN+rVV10", "program": "VASP 6.6.1; our DFT code", "as_run": ["QSGW, by VASP on top of our DFT code's G₀W₀, on the structure that r²SCAN+rVV10 relaxed in our DFT code, without spin–orbit coupling or phonons. Starting from HSE06, the levels and orbitals are iterated in both G and the screening."], "by_quantity": ["band gap, least direct gap: QSGW"], "in_general": "Quasiparticle self-consistent GW iterates the levels and orbitals until they reproduce themselves, so it doesn't depend on the starting functional. Its screening lacks the attraction between electrons and holes and is too weak, so its gaps were 0.55 eV wider than measured ones on average over 154 crystals (Großmann and colleagues, 2025). Spin–orbit coupling and phonons, which both narrow gaps, are left out. Our DFT code calculates the first step and VASP the further cycles. Our own scripts extrapolate the first step in plane waves and k-points, add the cycles' change, corrected for their coarse mesh, and interpolate onto denser bands."}, "notes": ["QSGW, by VASP on top of our DFT code's G₀W₀, on the structure that r²SCAN+rVV10 relaxed in our DFT code, without spin–orbit coupling or phonons. Starting from HSE06, the levels and orbitals are iterated in both G and the screening."], "structure": {"cell": {"a": 6.852, "b": 7.673, "c": 11.909, "beta": 124.36}, "sites": [["Sn", "4e", 0.2482, 0.128, 0.2891], ["P", "4e", 0.1224, 0.6062, 0.0673], ["Se", "4e", 0.1048, 0.1881, 0.9412], ["Se", "4e", 0.2912, 0.6985, 0.9646], ["Se", "4e", 0.3783, 0.0065, 0.7669]], "relaxed_in": "r²SCAN+rVV10", "starting_structure": "a measured one from the Crystallography Open Database"}, "values": {"band_gap_by_QSGW_in_eV": 2.24, "least_direct_gap_by_QSGW_in_eV": 2.38}, "notes_on_the_results": {"notes": ["Band gap by QSGW: 2.24 eV, indirect, from a point near k = (0, 0.3, 0) to a point near k = (0.42, 0.03, −0.76). The least direct gap is 2.38 eV, at a point near k = (0.43, 0.02, −0.7). Here k is in the reciprocal axes of the conventional cell.", "Between the two edge states HSE06 gives a gap of 1.71 eV, one step of GW from it gives 2.10 and QSGW gives 2.24.", "Spin–orbit coupling narrows r²SCAN's gap by 0.03 eV, which isn't included."], "on_the_method": {"caveats": ["The numerical error is about ±0.11 eV, its largest part from the first step's extrapolations."], "uncertainty_of_the_calculation": {"band gap": "0.11 eV"}}}, "run_times": {"this_calculation": ["Our DFT code, G₀W₀@HSE06 quasiparticle energies with their ground state (20 atoms, 4 k-points, 1,308 bands, 100 eV screening cutoff): 50 s on 16 vCPUs (Intel Xeon).", "Our DFT code, G₀W₀@HSE06 quasiparticle energies with their ground state (20 atoms, 16 k-points, 1,308 bands, 100 eV screening cutoff): 2.5 min on 60 vCPUs (AMD EPYC).", "Our DFT code, G₀W₀@r²SCAN quasiparticle energies with their ground state, 2 runs (20 atoms, 2 k-points): 54 s (1,308 bands, 100 eV screening cutoff) and 79 s (1,413 bands, 105 eV screening cutoff) on 4 vCPUs (AMD EPYC).", "Our DFT code, G₀W₀@r²SCAN quasiparticle energies with their ground state (20 atoms, 2 k-points, 2,637 bands, 165 eV screening cutoff): 36 s on 16 vCPUs (AMD EPYC).", "Our DFT code, G₀W₀@r²SCAN quasiparticle energies with their ground state (20 atoms, 2 k-points, 5,070 bands, 260 eV screening cutoff): 2.5 min on 60 vCPUs (AMD EPYC).", "Our DFT code, r²SCAN+rVV10 single point with band energies, 2 runs (20 atoms, 24 k-points): 14 s (bands at 2 k-points) and 15 s (bands at 1 k-point) on 4 vCPUs (AMD EPYC).", "Our DFT code, r²SCAN single point (20 atoms, 24 k-points): 20 s on 4 vCPUs (AMD EPYC).", "Our DFT code, r²SCAN single point (20 atoms, 72 k-points): 13 s on 16 vCPUs (AMD EPYC).", "Our DFT code, r²SCAN single point with band energies, 3 runs (20 atoms, 24 k-points): from 14 s (bands at 44 k-points) to 22 s (bands at 71 k-points) on 16 vCPUs (AMD EPYC), summing to 52 s.", "Our DFT code, r²SCAN single point with band energies (20 atoms, 24 k-points, bands at 4 k-points): 14 s on 4 vCPUs (AMD EPYC).", "Our DFT code, r²SCAN+SOC single point with band energies (20 atoms, 24 k-points, with a search for the band edges over many further k-points): 31 s on 16 vCPUs (AMD EPYC)."]}}